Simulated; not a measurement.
{"title": "A matched pair for the selective deposition of Ru: Ru(EtCp)₂, with SiMe₃(NMe₂) as the inhibitor, on Ru(0001) and on bare Al₂O₃", "precursor": "Ru(EtCp)₂ [bis(ethylcyclopentadienyl)ruthenium]", "inhibitor": "SiMe₃(NMe₂) [(dimethylamino)trimethylsilane]", "co-reactant": "H₂ [hydrogen]", "series": ["Selective deposition: Ru(EtCp)₂ [bis(ethylcyclopentadienyl)ruthenium], after SiMe₃(NMe₂) [(dimethylamino)trimethylsilane], on two surfaces. The first is bare Ru(0001), and the second is each member in turn"], "method": "Plane-wave PAW DFT, on periodic slabs. Learned potentials quenched any glass and proposed the poses and paths, and r²SCAN+rVV10 refined the lowest, so it gives the structures, bond lengths and charges. The other functionals' energies are single points on those structures, with hybrids only where the slab has a gap. A lower pose or path may exist, and only a few sorts of first reaction were searched. On a layer those were up to three sorts at what is left of the surface, and one attack on the inhibitor.", "known_errors": "Such calculations failed our test of whether they predict a measured selectivity. A kinetic rule, which we fixed beforehand, turned their energies into a call of growth on one surface, on the other, or with no selectivity. It was right for 22 of 50 published cases (44%), where always saying “no selectivity” is right for 25. Of the 25 selective cases it got 6 and had 3 backwards, and it called 9 of the other 25 selective. Where all the functionals agreed it was right for 19 of 38. On 24 further cases it got 11, as does that same guess. This tests the slabs, the energies and that rule together, and says nothing of any one energy's accuracy. The simpler comparisons of rates that are given here weren't tested themselves, and neither they nor the methods' agreement should be read as a forecast of whether or where a film grows. Each surface is one small, ideal patch, which is taken to stay as it is. A rate is that of the most reactive site that was found, however scarce, so a face with few such sites can seem as reactive as one with many. Steps, grain boundaries, dirt, later reactions, the precursor's decomposition in the gas and the growth of nuclei are left out, so a ratio of first steps' rates isn't a film's selectivity. This method's transition states missed our check against measurements: r²SCAN+rVV10 put 18 of 19, mostly of small molecules on silicon and metals, lower against the gas than experiments do, and was off by 0.38 eV on average (76% of their mean size, or 3.7 decades in a rate at 250 °C), and rev-vdW-DF2 by 0.30 eV (59%). A second check judged r²SCAN+rVV10's mean errors by pass marks that we fixed beforehand. Its measurements are mostly of small molecules, and its desorptions mostly of weakly bound ones, near 200 K. The 55 free-energy barriers to desorption from metals were 22% off, mostly too high, which passes, but is no better than guessing one value for all (rev-vdW-DF2 was 30% off, mostly too low, and misses). Without Au and Ag r²SCAN+rVV10's error is 32%, which would miss. The 31 on bare oxides and graphite were 18% off, which passes (rev-vdW-DF2 was 29% off, and misses). The 20 prefactors of desorption were 1.5 decades off, mostly too high, which only just passes, but is no better than guessing one value for all. The 16 free-energy barriers to a first reaction on metals were 26% off, mostly too low, which misses (rev-vdW-DF2 was 26% off, mostly too low, and misses). The 14 free-energy barriers to a layer's decomposition on metals were 51% off, mostly too high, which misses, and is no better than guessing one value for all (rev-vdW-DF2 was 50% off, and misses). The worst was four times too high, in a perfect layer that left its fragments no free site, and 3 more layers gave no value. The 10 chances that a precursor reacts at a collision were 4.2 decades off, too high in 8, which misses, and is no better than guessing one value for all (rev-vdW-DF2 was 4.0 decades off, too high in 8, and misses). About half of those references are our estimates from the dose that saturates a face, whereas the calculation is for its best site. The 12 chances that H₂ or CH₄ reacts at a collision with a metal were 1.6 decades off, too high in 12, which passes (rev-vdW-DF2 was 1.0 decades off, too high in 10, and passes). The 43 full layers' densities were 27% off, which misses. On metals the outcome was right for 42 of 43 molecules that react on heating, and 18 of 27 that leave whole, which misses. Another 5 of its slowest cases hadn't ended. No rate was checked for a precursor of Mo, Ru or Hf, on a native oxide, or for any precursor on a layer. ", "definitions": "Energies are electronic ones, in eV, with no zero-point term. A binding energy, a top and a reaction energy count from the surface and the molecule apart, and are negative where they lie lower. A reaction's top is its highest saddle, or what stands in for one, and its products may lie higher still. Its barrier is that top above the whole molecule's bound state, as it's given. No barrier was searched between that state and the gas or a path's start, so the desorption barrier is taken as the binding's size. A reaction's values are those of the site where its path was followed, and its product may lie lower at another. A table of the fastest reaction's rates takes each method's own fastest at each temperature. But on a layer each reaction's way in from the gas was followed too, and gives the top where it's the harder step. A layer's loss counts from the intact layer, with any co-reactant apart. It's that of one of the better-held molecules, so a weaker one may go sooner, and the last ones later. A method that has no value for it is given r²SCAN+rVV10's in the fates. Those and the uptakes are a freshly dosed layer's, before any co-reactant. A star marks what is bound to the surface, and ·H a molecule or ligand that has taken up a hydrogen.", "rates": {"about": "Rates are by transition-state theory, from each named method's energies on r²SCAN+rVV10's structures, with a value for each temperature. The spread is the range of the methods' logarithms. rev-vdW-DF2 and optB88-vdW are close kin, so their agreement shows little. Gases are ideal, with their translation, rigid rotation, symmetry number and spin. Calculated vibrations are r²SCAN+rVV10's harmonic ones, of the whole molecule and of the surface's light atoms that it engages. A small imaginary one counts as real, and any under 50 cm⁻¹ is raised to that. Estimated vibrations come from a rule of ours, which turns a gas's rigid motions into soft vibrations and is fitted to calculated ones, so their prefactors are only typical ones. On 919 calculated states, most of them outside that fit, it misses the free energy's thermal part by 12% on average (about 13-fold in a rate at 280 °C), and by far more with bulky ligands, so it's shifted to match a like calculated state where there is one. For a bulky precursor that is bonded or reacting on an insulator's layer, that shift instead comes from fits of ours to how tightly its structure is held, made on about 4,000 calculated states. With each face left out in turn, they miss those states' thermal part by 5% on average (about threefold in a rate at 250 °C). They're less sure in the most crowded states, and at a top that is no saddle. On a conductor's layer the same fits are used, and are less sure, since they were made on insulators. They're corrected there by half of their mean miss on the clean face, for that precursor or else for others. Every site is taken to cover 0.2 nm², to match the calculated one, to ignore its neighbours and to trap each molecule that strikes it while it's empty. Desorption follows from that by detailed balance. “At once” marks a constant over kT/h, about 10¹³ s⁻¹, where this theory fails and no spread is given. A reaction's rate is how fast an unreacted site is converted for good, if that were its only reaction. A product can fall back until its by-product leaves, or until a further step uses it up, which is assumed to take a second. Only the time that a site spends unreacted is counted, so a rate can exceed that step's. A layer's group that leaves as a molecule counts as lost only once it's in the gas. An H atom that splits off an arriving molecule on a metal is assumed not to return. The rate includes the wait for a molecule, so it can't exceed the collisions, and methods that all reach that limit may still differ on the barrier. Tunnelling, other conformers and a weakly bound molecule's free gliding are left out, so the spread isn't the whole error. These are single steps on an ideal face, and not rates of growth.", "celsius": [150, 250, 350], "pressures_Pa": {"precursor": 10, "inhibitor": 100, "co-reactant": 100}}, "surfaces": {"Ru(0001)": {"is": "bare Ru(0001)", "work_function_eV": {"r²SCAN+rVV10": 5.15}}, "bare Al₂O₃": {"is": "bare amorphous Al₂O₃", "note": "This is one patch of 1.1 nm² of one glass, whose sites differ from each other and from other patches'.", "slab's_band_edges_from_the_vacuum_eV": {"r²SCAN+rVV10": {"highest_filled": -7.2, "lowest_empty": -2.87}, "HSE06-D3(BJ)": {"highest_filled": -8.03, "lowest_empty": -2.64}}}}, "precursor_on_the_clean_surfaces": {"Ru(0001)": {"cell": "1.01 nm², 64 atoms before the gas, 3×3 k-points and 510 eV", "doubts": ["Some of these results are doubtful; see the notes after them."], "whole_molecule": {"held_by": "3 bonds between its Ru and the face's Ru and 5 bonds between its C and the face's Ru", "shortest_distances_Å": {"its Ru to the face's Ru": 2.56, "its C to the face's Ru": 2.14}, "its_most_stretched_bond": "Ru–C, by 114%", "bader_charge_of_the_bound_molecule_e": -0.38, "binding_energy_eV": {"r²SCAN+rVV10": -3.15, "rev-vdW-DF2": -2.7, "optB88-vdW": -2.62, "spread": "0.53 eV (17%)"}, "vibrations": "calculated", "desorption": {"log10_prefactor_per_second_at_250_C": 18.1, "log10_rate_constant_per_second": {"r²SCAN+rVV10": [-20.3, -13.0, -8.0], "rev-vdW-DF2": [-15.0, -8.6, -4.3], "optB88-vdW": [-14.0, -7.9, -3.7], "spread": [6.3, 5.1, 4.3]}}}, "fastest_reaction_by_r²SCAN+rVV10_at_250_C": {"equation": "Ru(EtCp)₂ → C₁₄H₁₇Ru* + H*, by C–H scission", "doubts": ["Its top is the highest structure on the lowest way through all that DFT's search calculated, and may be no true saddle.", "Some of these results are doubtful; see the notes after them."], "sort": "scission of one of its C–H bonds", "lengths_at_its_top_Å": {"C–H, parting": 1.44}, "bader_charge_of_the_gas's_atoms_at_its_end_e": -0.59, "barrier_eV": {"r²SCAN+rVV10": 0.21, "rev-vdW-DF2": 0.18, "optB88-vdW": 0.22, "spread": "0.04 eV (19%)"}, "reaction_energy_eV": {"r²SCAN+rVV10": -3.94, "rev-vdW-DF2": -3.44, "optB88-vdW": -3.31, "spread": "0.63 eV (16%)"}, "vibrations": "calculated", "log10_prefactor_per_second_at_250_C": 13.0, "notes_on_the_results": {"doubts": ["An approximate top stands in for its transition state, so its rate is rough.", "On its path the molecule comes near its periodic image, so the values include that contact."]}}, "log10_rate_of_the_fastest_reaction_per_site_per_second": {"r²SCAN+rVV10": [4.2, 4.1, 4.1], "rev-vdW-DF2": [4.2, 4.1, 4.1], "optB88-vdW": [4.2, 4.1, 4.1], "spread": [0.0, 0.0, 0.0]}, "other_reactions": [{"equation": "Ru(EtCp)₂ → Ru(EtCp)* + EtCp*", "no_result": "DFT followed it, but its top, its product or its rate was unsound, so its values are left out. As calculated it wasn't clearly faster than those that are given, though it might be."}], "notes_on_the_results": {"doubts": ["The bound molecule comes within 2.3 Å of its periodic image, so its energy includes that contact.", "The bound molecule has a bond far longer than in the gas (Ru–C, by 114%), so it's only loosely called whole. Its binding, and the barriers that count from it, are those of a molecule that has already opened or partly come apart."]}}, "bare Al₂O₃": {"cell": "1.11 nm², 99 atoms before the gas, 1×1 k-points and 540 eV", "doubts": ["Some of these results are doubtful; see the notes after them."], "whole_molecule": {"held_by": "1 bond between its C and the face's Al", "shortest_distances_Å": {"its C to the face's Al": 2.55}, "bader_charge_of_the_bound_molecule_e": 0.08, "binding_energy_eV": {"r²SCAN+rVV10": -1.63, "rev-vdW-DF2": -1.55, "optB88-vdW": -1.87, "HSE06-D3(BJ)": -1.77, "ωB97M-V": -1.75, "spread": "0.32 eV (20%)"}, "vibrations": "calculated", "desorption": {"log10_prefactor_per_second_at_250_C": 18.4, "log10_rate_constant_per_second": {"r²SCAN+rVV10": [0.5, 4.0, 6.3], "rev-vdW-DF2": [1.4, 4.7, 6.9], "optB88-vdW": [-2.4, 1.6, 4.3], "HSE06-D3(BJ)": [-1.2, 2.6, 5.1], "ωB97M-V": [-1.0, 2.8, 5.3], "spread": [3.8, 3.1, 2.6]}}}, "fastest_reaction_by_r²SCAN+rVV10_at_250_C": {"equation": "Ru(EtCp)₂ → Ru(EtCp)* + EtCp*", "doubts": ["Some of these results are doubtful; see the notes after them."], "sort": "scission of its Ru–EtCp bond", "lengths_at_its_top_Å": {"Ru–C, parting": 2.89, "Ru–O, forming": 2.64, "C–Al, forming": 2.22}, "bader_charge_of_the_gas's_atoms_at_its_end_e": -0.15, "barrier_eV": {"r²SCAN+rVV10": 2.25, "rev-vdW-DF2": 2.25, "optB88-vdW": 2.21, "HSE06-D3(BJ)": 2.29, "ωB97M-V": 2.44, "spread": "0.23 eV (10%)"}, "reaction_energy_eV": {"r²SCAN+rVV10": 0.14, "rev-vdW-DF2": 0.28, "optB88-vdW": -0.1, "HSE06-D3(BJ)": 0.07, "ωB97M-V": 0.23, "spread": "0.38 eV (271%)"}, "vibrations": "calculated", "log10_prefactor_per_second_at_250_C": 13.8, "notes_on_the_results": {"doubts": ["By r²SCAN+rVV10 at 250 °C its product mostly falls back, so its rate rests on the assumed further step, and would be higher if that is quicker.", "One of its bonds parts where no saddle was located, so its saddle is that of another stage."]}}, "log10_rate_of_the_fastest_reaction_per_site_per_second": {"r²SCAN+rVV10": [-19.7, -16.0, -15.3], "rev-vdW-DF2": [-20.4, -17.0, -16.4], "optB88-vdW": [-19.7, -15.8, -13.5], "HSE06-D3(BJ)": [-20.5, -16.4, -14.7], "ωB97M-V": [-22.3, -17.9, -16.0], "spread": [2.6, 2.1, 2.9]}, "notes_on_the_results": {"doubts": ["The face has rearranged under the bound molecule, in that 1 of its Al–O bonds parted. The binding includes that, and no barrier to it was searched for."]}}}, "inhibitor_on_the_clean_surfaces": {"Ru(0001)": {"cell": "1.01 nm², 64 atoms before the gas, 3×3 k-points and 510 eV", "whole_molecule": {"held_by": "1 bond between its N and the face's Ru", "shortest_distances_Å": {"its N to the face's Ru": 2.35}, "its_most_stretched_bond": "Si–N, by 5%", "bader_charge_of_the_bound_molecule_e": 0.03, "binding_energy_eV": {"r²SCAN+rVV10": -1.45, "rev-vdW-DF2": -1.1, "optB88-vdW": -1.15, "spread": "0.35 eV (24%)"}, "vibrations": "calculated", "desorption": {"log10_prefactor_per_second_at_250_C": 18.7, "log10_rate_constant_per_second": {"r²SCAN+rVV10": [1.7, 5.0, 7.2], "rev-vdW-DF2": [5.9, 8.4, 10.0], "optB88-vdW": [5.3, 7.9, 9.6], "spread": [4.2, 3.4, 2.8]}}}, "fastest_reaction_by_r²SCAN+rVV10_at_250_C": {"equation": "SiMe₃(NMe₂) → C₅H₁₄NSi* + H*, by C–H scission", "doubts": ["Some of these results are doubtful; see the notes after them."], "sort": "scission of one of its C–H bonds", "lengths_at_its_top_Å": {"C–H, parting": 1.45}, "bader_charge_of_the_gas's_atoms_at_its_end_e": -0.6, "barrier_eV": {"r²SCAN+rVV10": 0.3, "rev-vdW-DF2": 0.34, "optB88-vdW": 0.47, "spread": "0.17 eV (57%)"}, "top_eV": {"r²SCAN+rVV10": -1.16, "rev-vdW-DF2": -0.77, "optB88-vdW": -0.69, "spread": "0.47 eV (41%)"}, "reaction_energy_eV": {"r²SCAN+rVV10": -2.25, "rev-vdW-DF2": -1.81, "optB88-vdW": -1.68, "spread": "0.57 eV (25%)"}, "vibrations": "calculated", "log10_prefactor_per_second_at_250_C": 12.0, "notes_on_the_results": {"doubts": ["Its reaction energy is that of a lower form of the product, to which no way was calculated."]}}, "log10_rate_of_the_fastest_reaction_per_site_per_second": {"r²SCAN+rVV10": [5.4, 5.3, 5.3], "rev-vdW-DF2": [5.4, 5.3, 5.1], "optB88-vdW": [5.4, 5.2, 4.7], "spread": [0.0, 0.1, 0.6]}, "other_reactions": [{"equation": "SiMe₃(NMe₂) → SiMe₃* + NMe₂*", "doubts": ["Some of these results are doubtful; see the notes after them."], "r²SCAN+rVV10": {"reaction_energy_eV": -2.14}, "notes_on_the_results": {"doubts": ["No path was found.", "On its path the molecule comes near its periodic image, so the values include that contact.", "Its reaction energy is that of a lower form of the product, to which no way was calculated."]}}]}, "bare Al₂O₃": {"cell": "1.11 nm², 99 atoms before the gas, 1×1 k-points and 540 eV", "whole_molecule": {"held_by": "1 bond between its N and the face's Al", "shortest_distances_Å": {"its N to the face's Al": 2.01}, "its_most_stretched_bond": "Si–N, by 6%", "bader_charge_of_the_bound_molecule_e": 0.01, "binding_energy_eV": {"r²SCAN+rVV10": -1.95, "rev-vdW-DF2": -1.76, "optB88-vdW": -1.96, "HSE06-D3(BJ)": -1.98, "ωB97M-V": -1.99, "spread": "0.23 eV (12%)"}, "vibrations": "calculated", "desorption": {"log10_prefactor_per_second_at_250_C": 19.1, "log10_rate_constant_per_second": {"r²SCAN+rVV10": [-2.4, 1.8, 4.5], "rev-vdW-DF2": [-0.2, 3.5, 6.0], "optB88-vdW": [-2.6, 1.6, 4.4], "HSE06-D3(BJ)": [-2.8, 1.4, 4.3], "ωB97M-V": [-2.8, 1.4, 4.2], "spread": [2.6, 2.1, 1.8]}}}, "fastest_reaction_by_r²SCAN+rVV10_at_250_C": {"equation": "SiMe₃(NMe₂) → SiMe₃* + NMe₂*", "doubts": ["Some of these results are doubtful; see the notes after them."], "sort": "scission of its Si–NMe₂ bond", "lengths_at_its_top_Å": {"Si–N, parting": 2.09, "Si–O, forming": 1.88, "N–Al, forming": 1.88}, "bader_charge_of_the_gas's_atoms_at_its_end_e": 0.03, "barrier_eV": {"r²SCAN+rVV10": 0.42, "rev-vdW-DF2": 0.43, "optB88-vdW": 0.44, "HSE06-D3(BJ)": 0.35, "ωB97M-V": 0.44, "spread": "0.09 eV (21%)"}, "top_eV": {"r²SCAN+rVV10": -1.53, "rev-vdW-DF2": -1.33, "optB88-vdW": -1.52, "HSE06-D3(BJ)": -1.63, "ωB97M-V": -1.55, "spread": "0.30 eV (20%)"}, "reaction_energy_eV": {"r²SCAN+rVV10": -2.17, "rev-vdW-DF2": -1.97, "optB88-vdW": -2.21, "HSE06-D3(BJ)": -2.3, "ωB97M-V": -2.23, "spread": "0.33 eV (15%)"}, "vibrations": "calculated", "log10_prefactor_per_second_at_250_C": 12.1, "notes_on_the_results": {"doubts": ["By r²SCAN+rVV10 at 250 °C its product mostly falls back, so its rate rests on the assumed further step, and would be higher if that is quicker."]}}, "log10_rate_of_the_fastest_reaction_per_site_per_second": {"r²SCAN+rVV10": [4.2, 3.6, 3.7], "rev-vdW-DF2": [4.0, 3.4, 2.5], "optB88-vdW": [4.4, 3.8, 3.3], "HSE06-D3(BJ)": [5.1, 4.5, 4.1], "ωB97M-V": [4.4, 3.8, 3.8], "spread": [1.1, 1.1, 1.6]}, "other_reactions": [{"equation": "SiMe₃(NMe₂) → SiC₄H₁₂N* + CH₃*", "r²SCAN+rVV10": {"reaction_energy_eV": -2.55}}]}}, "inhibitor_layers": {"Ru(0001)": {"form": "a layer of SiC₅H₁₄N from SiMe₃(NMe₂), held by C–Ru and N–Ru bonds (SiMe₃(NMe₂) → SiC₅H₁₄N* + ½ H₂)", "molecules_in_the_cell": 3, "molecules_per_nm2": 1.9, "height_Å": 5.4, "bonds_to_the_face": {"C–Ru": {"for_each_molecule": 3.0, "mean_Å": 2.33}, "N–Ru": {"for_each_molecule": 1.0, "mean_Å": 2.34}}, "share_of_the_face_hidden_from_above": 0.8, "widest_opening_from_above_Å": 1.8, "widest_opening_with_one_missing_Å": 7.6, "energy_of_adding_the_first_eV": {"r²SCAN+rVV10": -1.65, "rev-vdW-DF2": -1.35, "optB88-vdW": -1.29, "spread": "0.36 eV (22%)"}, "loss_by_heat": {"equation": "C₅H₁₄NSi* → CH₂* + C₄H₁₂NSi*", "doubts": ["Only the scission of one of each molecule's Si–C bonds was searched. Its other bonds may part far sooner.", "Some of these results are doubtful; see the notes after them."], "top_eV": {"r²SCAN+rVV10": 0.25, "rev-vdW-DF2": 0.23, "optB88-vdW": 0.3, "spread": "0.07 eV (28%)"}, "reaction_energy_eV": {"r²SCAN+rVV10": -0.73, "rev-vdW-DF2": -0.68, "optB88-vdW": -0.59, "spread": "0.14 eV (19%)"}, "vibrations": "calculated and estimated", "log10_rate_of_crossing_its_top_per_molecule_per_second": {"r²SCAN+rVV10": [10.1, 10.6, 11.0], "rev-vdW-DF2": [10.3, 10.8, 11.1], "optB88-vdW": [9.4, 10.1, 10.5], "spread": [0.9, 0.7, 0.6]}, "notes_on_the_results": {"doubts": ["By r²SCAN+rVV10 at 250 °C its product mostly falls back, so its rate of crossing is an upper limit on its decomposing by this path.", "Another proposed path, which might be lower, came to nothing in DFT.", "In C₅H₁₄NSi* → CH₂* + C₄H₁₂NSi* nothing was followed to the gas. Its products were reached by no joined path, and may still lie far above their lowest places. So the molecule may decompose nearly as fast as it crosses that top.", "Its reaction energy is that of a lower form of the product, to which no way was calculated."]}}, "loss_by_H₂": {"equation": "C₅H₁₄NSi* + H₂ → SiMe₃(NMe₂) + H*", "doubts": ["Some of these results are doubtful; see the notes after them."], "top_eV": {"r²SCAN+rVV10": -0.13, "rev-vdW-DF2": 0.01, "optB88-vdW": 0.06, "spread": "0.19 eV (146%)"}, "reaction_energy_with_the_by_product_in_the_gas_eV": {"r²SCAN+rVV10": 0.61, "rev-vdW-DF2": 0.45, "optB88-vdW": 0.54, "spread": "0.16 eV (26%)"}, "vibrations": "calculated", "log10_rate_per_molecule_per_second": {"r²SCAN+rVV10": [-1.6, 2.5, 4.5], "rev-vdW-DF2": [1.6, 3.6, 3.9], "optB88-vdW": [2.0, 3.4, 3.5], "spread": [3.6, 1.1, 1.0]}, "notes_on_the_results": {"doubts": ["Its path passes through a minimum at -1.14 eV in r²SCAN+rVV10, and its rate includes the wait there, with another state's vibrations standing in for that minimum's.", "This is of H₂'s binding. The face has rearranged under the bound molecule, in that 2 of its Ru–C and 1 of its Ru–H bonds parted. The binding includes that, and no barrier to it was searched for.", "This is of H₂'s binding. The bound molecule has a bond far longer than in the gas (H–H, by 31%), so it's only loosely called whole.", "The layer is crowded, in that its weakest molecule gains 0.4 eV less than a lone one in r²SCAN+rVV10. Any one molecule's loss can relieve that, so a fast loss may only thin the layer."]}}}, "bare Al₂O₃": {"form": "a layer of SiC₄H₁₂N and CH₃ from SiMe₃(NMe₂), held by Si–O and N–Al bonds (SiMe₃(NMe₂) → SiC₄H₁₂N* + CH₃*)", "doubts": ["Some of these results are doubtful; see the notes after them."], "molecules_in_the_cell": 1, "molecules_per_nm2": 0.9, "height_Å": 4.0, "bonds_to_the_face_of_its_largest_fragment": {"Si–O": {"for_each_molecule": 1.0, "mean_Å": 1.66}, "Si–Al": {"for_each_molecule": 1.0, "mean_Å": 2.61}, "N–Al": {"for_each_molecule": 1.0, "mean_Å": 2.02}}, "share_of_the_face_hidden_from_above": 0.5, "widest_opening_from_above_Å": 5.5, "energy_of_adding_the_first_eV": {"r²SCAN+rVV10": -2.62, "rev-vdW-DF2": -2.39, "optB88-vdW": -2.61, "HSE06-D3(BJ)": -2.73, "ωB97M-V": -2.67, "spread": "0.34 eV (13%)"}, "notes_on_the_results": {"doubts": ["The layer that we call full hides 50% of the face, not counting the face's own groups, and has an opening 5.5 Å wide. One more molecule can be added, and only our criterion on its energy stops the layer there."]}}}, "precursor_on_a_full_layer": {"Ru(0001)": {"note": "These take the layer as given, though r²SCAN+rVV10 doesn't show it to stay at 150 or 250 or 350 °C.", "cell": "1.57 nm², with 163 atoms in the slab and its layer, 2×2 k-points and a cutoff of 510 eV", "not_searched": ["The clean face's reaction Ru(EtCp)₂ → Ru(EtCp)* + EtCp* wasn't searched here."], "whole_molecule": {"held_by": "no bond or hydrogen bond, going by distances", "shortest_distances_Å": {"its H to an inhibitor's H": 2.06}, "height_of_its_Ru_above_the_undisturbed_layer's_highest_heavy_atom_Å": 2.9, "bader_charge_of_the_bound_molecule_e": -0.01, "binding_energy_eV": {"r²SCAN+rVV10": -0.63, "rev-vdW-DF2": -0.56, "optB88-vdW": -0.82, "spread": "0.26 eV (41%)"}, "vibrations": "estimated", "desorption": {"log10_rate_constant_per_second": {"r²SCAN+rVV10": [12.0, "at once", "at once"], "rev-vdW-DF2": [12.8, "at once", "at once"], "optB88-vdW": [9.8, 11.4, 12.5], "spread": [3.0, null, null]}}}, "fastest_reaction_by_r²SCAN+rVV10_at_250_C": {"equation": "Ru(EtCp)₂ → C₁₄H₁₇Ru* + H*, by C–H scission", "doubts": ["Some of these results are doubtful; see the notes after them."], "sort": "scission of one of its C–H bonds", "lengths_at_its_top_Å": {"C–H, parting": 1.51}, "barrier_eV": {"r²SCAN+rVV10": 0.75, "rev-vdW-DF2": 0.95, "optB88-vdW": 0.91, "spread": "0.20 eV (27%)"}, "reaction_energy_eV": {"r²SCAN+rVV10": -0.47, "rev-vdW-DF2": -0.14, "optB88-vdW": -0.47, "spread": "0.33 eV (70%)"}, "vibrations": "estimated", "log10_prefactor_per_second_at_250_C": 12.6, "notes_on_the_results": {"doubts": ["By r²SCAN+rVV10 at 250 °C its H could return within a second, so its rate holds only if that H is carried off.", "The search moved inhibitors by up to 2.6 Å across the face, and the energies include that. No barrier to those moves was calculated, so the layer may block more than this shows."]}}, "log10_rate_of_the_fastest_reaction_per_site_per_second": {"r²SCAN+rVV10": [-1.5, -1.6, -1.6], "rev-vdW-DF2": [-4.8, -4.3, -3.8], "optB88-vdW": [-1.3, -1.4, -1.4], "spread": [3.5, 2.9, 2.4]}}, "bare Al₂O₃": {"cell": "1.11 nm², with 121 atoms in the slab and its layer, 1×1 k-points and a cutoff of 540 eV", "whole_molecule": {"held_by": "no bond or hydrogen bond, going by distances", "shortest_distances_Å": {"its H to the face's Al": 2.98}, "height_of_its_Ru_above_the_undisturbed_layer's_highest_heavy_atom_Å": 0.6, "bader_charge_of_the_bound_molecule_e": -0.02, "binding_energy_eV": {"r²SCAN+rVV10": -1.22, "rev-vdW-DF2": -1.12, "optB88-vdW": -1.53, "HSE06-D3(BJ)": -1.39, "ωB97M-V": -1.39, "spread": "0.41 eV (34%)"}, "vibrations": "estimated", "desorption": {"log10_prefactor_per_second_at_250_C": 18.2, "log10_rate_constant_per_second": {"r²SCAN+rVV10": [5.0, 7.6, 9.3], "rev-vdW-DF2": [6.3, 8.6, 10.1], "optB88-vdW": [1.4, 4.6, 6.8], "HSE06-D3(BJ)": [3.0, 5.9, 7.9], "ωB97M-V": [3.0, 5.9, 7.9], "spread": [4.9, 4.0, 3.3]}}}, "reactions": "The products of scission of its Ru–EtCp bond didn't keep their bonds as DFT relaxed them. The products of an attack across the Si–O bond that anchors the inhibitor didn't keep their bonds as DFT relaxed them."}}, "precursor_on_a_layer_with_one_molecule_missing": {"Ru(0001)": {"note": "These take the layer as given, though r²SCAN+rVV10 doesn't show it to stay at 150 or 250 or 350 °C.", "cell": "1.57 nm², with 142 atoms in the slab and its layer, 2×2 k-points and a cutoff of 510 eV", "not_searched": ["No further reaction was searched, since in the learned potential the precursor reacts freely with the face itself."], "whole_molecule": {"held_by": "bonding of its Ru to the face's Ru, bonding of its H to the face's Ru and bonding of its C to the face's Ru", "shortest_distances_Å": {"its H to the face's Ru": 1.79, "its Ru to the face's Ru": 2.47}, "height_of_its_Ru_above_the_undisturbed_layer's_highest_heavy_atom_Å": -2.6, "bader_charge_of_the_bound_molecule_e": -0.33, "binding_energy_eV": {"r²SCAN+rVV10": -0.91, "rev-vdW-DF2": -0.58, "optB88-vdW": -0.83, "spread": "0.33 eV (36%)"}, "vibrations": "estimated", "desorption": {"log10_prefactor_per_second_at_250_C": 18.0, "log10_rate_constant_per_second": {"r²SCAN+rVV10": [6.7, 8.9, 10.3], "rev-vdW-DF2": [10.6, 12.0, 13.0], "optB88-vdW": [7.6, 9.6, 10.9], "spread": [3.9, 3.1, 2.7]}}}, "fastest_reaction_by_r²SCAN+rVV10_at_250_C": {"equation": "Ru(EtCp)₂ → C₁₄H₁₇Ru* + H*, by C–H scission", "doubts": ["Some of these results are doubtful; see the notes after them."], "sort": "scission of one of its C–H bonds", "lengths_at_its_top_Å": {"C–H, parting": 1.4}, "barrier_eV": "Its top lies below the bound state that is given.", "top_eV": {"r²SCAN+rVV10": -1.06, "rev-vdW-DF2": -0.71, "optB88-vdW": -0.91, "spread": "0.35 eV (33%)"}, "reaction_energy_eV": {"r²SCAN+rVV10": -1.36, "rev-vdW-DF2": -0.99, "optB88-vdW": -1.31, "spread": "0.37 eV (27%)"}, "vibrations": "estimated", "notes_on_the_results": {"doubts": ["By r²SCAN+rVV10 at 250 °C its H could return within a second, so its rate holds only if that H is carried off.", "Its saddle wasn't followed down to the reactants and the products."]}}, "log10_rate_of_the_fastest_reaction_per_site_per_second": {"r²SCAN+rVV10": [4.2, 4.1, 4.1], "rev-vdW-DF2": [4.2, 4.1, 4.1], "optB88-vdW": [4.2, 4.1, 4.1], "spread": [0.0, 0.0, 0.0]}}, "bare Al₂O₃": "The cell holds one molecule, so this is the clean surface."}, "comparison": {"about": "These are calculated steps on ideal slabs, and no forecast of whether or where a film grows, even where the methods agree. A rule that we built on such steps called 22 of 50 published cases of selective deposition rightly (44%), where always saying “no selectivity” gets 25. What follows comes from the same states as the rates above. The precursor's uptake is how often an empty site gains it for at least a second. Where the bound molecule stays that long, every collision is assumed to count, less any that a calculated saddle before that state turns back. Otherwise it's the collisions times the chance of its likeliest reaction that leaves its central atom there. It has a range where a product can fall back or carry that atom off, or where the whole molecule, if it ignored its neighbours, would fill most sites but leaves within a second, as the further step that uses that state up takes a second or no time. Where r²SCAN+rVV10 has a by-product leave within that second, its calculated exit is the further step, and gives no range. By our own criterion the inhibitor stays where a lone molecule takes the layer's form within 100 s at 100 Pa, and then can't return to the gas within a second. A form that loses an H to a metal, or an acidic one to a bare metallic nitride's N or a metal's adsorbed O (whose hop to the metal is assumed), stays instead unless it's over 0.2 eV uphill in free energy, with that H adsorbed or gone as H₂ at 0.1 Pa, and always where we lack the H's energy. The layer is then taken to be complete, unless heat removes one of its molecules, or takes one over the top of a scission on a metal (other than a β hydrogen's), within a second, which may only thin it, and the precursor then has no rate. Nor has it where a form that wouldn't last crosses such a top, or loses one of two fragments other than H, sooner than it returns to the gas. Otherwise, where no form stays the surface is taken to be clean, though a few molecules may still break there, and where only another form does, whose layer wasn't calculated, the precursor has no rate. A layer is full by our own cut-off on what a further molecule gains, and a missing molecule's site is as it was before the inhibitor came. Further bonds, cross-links and reactions of a molecule's leftover ligands are left out, and only a few sorts of loss were searched. A form that has given off a by-product is assumed not to return, though on a hydroxylated oxide it might, by taking a neighbouring OH's proton.", "the_inhibitor's_fate": {"Ru(0001)": {"note": "These leave out a possible way of decomposing, which wasn't searched.", "r²SCAN+rVV10": ["thins or decomposes", "thins or decomposes", "thins or decomposes"], "rev-vdW-DF2": ["thins or decomposes", "thins or decomposes", "thins or decomposes"], "optB88-vdW": ["thins or decomposes", "thins or decomposes", "thins or decomposes"]}, "bare Al₂O₃": {"note": "These leave out its decomposition, which has no calculated rate.", "r²SCAN+rVV10": ["stays", "stays", "stays"], "rev-vdW-DF2": ["stays", "stays", "has no known fate (its layer's energies and a lone molecule's disagree)"], "optB88-vdW": ["stays", "stays", "stays"], "HSE06-D3(BJ)": ["stays", "stays", "stays"], "ωB97M-V": ["stays", "stays", "stays"]}}, "log10_of_the_precursor's_uptake_on_Ru(0001)_over_that_on_bare Al₂O₃": {"without the inhibitor": {"r²SCAN+rVV10": ["0.0 to 20.2", "0.0 to 19.8", "10.3 to 19.4"], "rev-vdW-DF2": ["0.0 to 21.8", "12.1 to 21.0", "10.9 to 20.5"], "optB88-vdW": [0.0, "0.0 to 17.4", "8.0 to 17.4"], "spread": [21.8, 12.1, 3.1]}}, "at_250_C": {"the inhibitor": "By r²SCAN+rVV10, on Ru(0001) the inhibitor thins or decomposes, and on bare Al₂O₃ it stays. On Ru(0001) heat breaks up a better-held molecule of the layer in very roughly 10^-11 s (C₅H₁₄NSi* → CH₂* + C₄H₁₂NSi*, -0.7 eV), though its fragments may rejoin. What that leaves can differ from the calculated gap. On Ru(0001) H₂ removes a better-held molecule of the layer in about 10^-3 s (C₅H₁₄NSi* + H₂ → SiMe₃(NMe₂) + H*, +0.6 eV), which may only thin it, as it's crowded. What that leaves can differ from the calculated gap. On bare Al₂O₃ the layer that we call full hides only 50% of the face, not counting any groups of the face's own. On bare Al₂O₃ no rate is given for the layer's loss by heat or H₂.", "without the inhibitor": "By r²SCAN+rVV10, on Ru(0001) the precursor binds by 3.2 eV and stays, and is assumed to be taken up at every collision, which is an upper limit, as any barrier on its way in is left out. On Ru(0001) its bound state already has a bond far longer than in the gas, and so is partly reacted. On bare Al₂O₃ the precursor is taken up by reacting (Ru(EtCp)₂ → Ru(EtCp)* + EtCp*), at under 10^-10 s⁻¹, or at about 10^4 s⁻¹ if the whole molecule, which fills most sites but leaves within a second, is used up at once. On bare Al₂O₃ part of that reaction's way has no calculated top, so the rate may be too high. Its calculated uptake is left undecided between the two by r²SCAN+rVV10 and optB88-vdW, but at least tenfold faster on Ru(0001) by rev-vdW-DF2."}}, "run_times": {"about": "Measured hours of all the calculations that this pair draws on, most of which other records share. A card is a GPU.", "programs": ["dft", "dft", "PET-MAD-S 1.6.0", "simple-dftd3 1.7"], "r²SCAN+rVV10": {"core_hours": 2057.41, "card_hours": 0.26}, "rev-vdW-DF2": {"core_hours": 172.68}, "optB88-vdW": {"core_hours": 165.29}, "HSE06-D3(BJ)": {"core_hours": 21.91, "card_hours": 0.01}, "ωB97M-V": {"core_hours": 71.76, "card_hours": 0.02}, "searches, and other runs": {"core_hours": 594.11, "card_hours": 0.21}}}